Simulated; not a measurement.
{"formula": "OsGe2", "space_group": "C2/m", "property": "relaxed structure and ground state", "method": {"name": "LAK", "program": "VASP 6.6.1", "in_general": "The crystal is relaxed with density functional theory in VASP, a plane-wave PAW code, using LAK, a meta-GGA functional, with spin. DFT starts from a learned potential's guess (PET-MAD or PET-OMat) where that lies near the starting structure, and from the starting structure too where the guess goes far. A few collinear magnetic orders are tried wherever a moment survives, and the relaxation keeps the starting symmetry unless such an order lowers it. All this is at 0 K, for perfectly ordered crystals, without zero-point energy, spin–orbit coupling, a Hubbard U or long-range dispersion forces. VASP gives the energies, forces and stresses, and our own optimiser moves the atoms and the cell, with the stress corrected for the finite cutoff."}, "values": {"volume_Å3_per_atom": 16.14, "density_g_per_cm3": 11.5, "formation_energy_eV_per_atom": 0.014, "band_gap_eV": 0.0, "magnetic_order": "none"}, "structure": {"cell": {"a": 9.084, "b": 3.141, "c": 7.781, "beta": 119.21}, "sites": [["Os", "4i", 0.1546, 0, 0.2014], ["Ge", "4i", 0.1446, 0, 0.5322], ["Ge", "4i", 0.3988, 0, 0.1079]], "relaxed_in": "LAK", "starting_structure": "a calculated one from the Materials Project", "before_relaxation": {"space_group": "C2/m", "cell": {"a": 9.001, "b": 3.114, "c": 7.716, "beta": 119.21}, "sites": [["Os", "4i", 0.1547, 0, 0.2014], ["Ge", "4i", 0.1439, 0, 0.532], ["Ge", "4i", 0.3987, 0, 0.1086]]}}, "notes_on_the_results": {"notes": ["Relaxed OsGe₂: space group C2/m, 6 atoms in the primitive cell, 16.14 Å³ per atom, 11.50 g/cm³", "Neighbours: Os has 8 Ge at 2.53 to 2.71 Å and 3 Os (1 at 3.02 and 2 at 3.14 Å). Ge1 has 3 Ge (1 at 2.42 and 2 at 2.71 Å) and 3 Os (2 at 2.53 and 1 at 2.62 Å). Ge2 has 5 Os (2 at 2.60, 1 at 2.65 and 2 at 2.71 Å) and 3 Ge (2 at 2.86 and 1 at 3.03 Å).", "Formation energy: 0.014 eV per atom, from hcp Os (space group P6_3/mmc) and Ge (space group Fd-3m).", "Magnetism: no moments survive from a start with parallel spins.", "Band gap (LAK): none, or under 0.05 eV, as the valence and conduction bands touch or nearly do. They are at most 0.02 eV apart, and the search goes no further. The density of states at the Fermi level, averaged over about 0.1 eV, is 0.05 per eV per atom."]}, "run_times": {"this_calculation": ["VASP, LAK single point, 3 runs (6 atoms): from 2.2 min (48 k-points, spin-polarised, light settings) to 4.0 min (240 k-points) on 4 vCPUs (AMD EPYC), summing to 9.6 min.", "The learned potential PET-OMat, finite-difference Hessian to precondition DFT's relaxation, 2 runs (6 atoms): 9 s each on 4 vCPUs (AMD EPYC).", "VASP, LAK relaxation, 2 runs (6 atoms): 3.0 min (200 k-points, 4 steps) and 3.1 min (108 k-points, 5 steps) on 16 vCPUs.", "VASP, LAK single point with band energies (6 atoms, 200 k-points, bands at 1,581 k-points): 12 min on 16 vCPUs (AMD EPYC).", "Together these used 5.5 vCPU-hours."]}}